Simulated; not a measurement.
{"formula": "Sr6BiSb2As", "space_group": "P2_1/c", "property": "band gap", "method": {"name": "HSE06, without phonons or spin–orbit coupling, but for the values that name the coupling", "program": "dft", "known_error": "In our tests on 56 compounds of Tl, Pb or Bi, HSE06 without spin–orbit coupling missed the measured gap by 0.5 eV on average, and was usually too wide."}, "notes": ["The change that spin–orbit coupling makes to the gap is from HSE06 made self-consistent with it.", "In our tests on 16 gaps under 4 eV, HSE06 with the coupling was 0.2 eV narrower than measured on average, and it can be 1 eV narrower in an ionic crystal."], "values": {"band_gap_eV": 1.17, "gap_type": "direct", "valence_top_at": "Γ", "conduction_bottom_at": "Γ", "least_direct_gap_eV": 1.17, "band_gap_with_spin_orbit_eV": 0.96, "gap_type_with_spin_orbit": "indirect", "least_direct_gap_with_spin_orbit_eV": 0.99}, "structure": {"cell": {"a": 8.055, "b": 8.63, "c": 13.895, "beta": 124.68}, "sites": [["Sr", "4e", 0.1277, 0.1787, 0.4353], ["Sr", "4e", 0.2441, 0.6994, 0.4213], ["Sr", "4e", 0.4072, 0.0766, 0.2587], ["Bi", "2a", 0, 0, 0], ["Sb", "4e", 0.2193, 0.0778, 0.745], ["As", "2d", 0.5, 0, 0.5]], "relaxed_in": "r²SCAN+rVV10", "starting_structure": "a calculated one from the Alexandria database"}, "ground_state": {"method": "r²SCAN+rVV10", "program": "dft", "energy_above_hull_meV_per_atom": 70, "band_gap_eV": 1.03, "band_gap_with_spin_orbit_eV": 0.83, "magnetic_order": "none"}, "notes_on_the_results": {"notes": ["The coupling changes the ground state's gap by at most a third, and on average narrows its direct gaps by under a third of the least one, so the bands are taken not to be inverted by it."]}, "run_times": {"this_property": ["HSE06 single point with band energies, 3 runs (20 atoms): from 22 s (4 k-points, bands at 6 k-points) to 39 s (12 k-points, bands at 8 k-points) on 32 vCPUs (AMD EPYC), summing to 99 s.", "HSE06+SOC single point with band energies (20 atoms, 12 k-points, bands at 1 k-point): 2.0 min on 32 vCPUs (AMD EPYC).", "Together these used 2.0 vCPU-hours."]}}